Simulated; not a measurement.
{"series": "Responses to fields and strains: ZrO2 with 1 X on cation sites and 1 anion vacancy, in a cell of 32 formula units, as a (001) film at +2% strain", "what_changes": "the element X", "about": "These values are gathered from the members' own records, and the series may have further members that aren't given here. A pair of members is compared in the methods that have both. The methods disagree on it if two put it in opposite orders, each by more than any stated margin, and it's otherwise too close to tell if one is within that margin. Signs are counted likewise. A percentage is null where the mean size is within the margin. Agreement between methods doesn't show that they're right.", "quantities": [{"quantity": "the polar phase's static permittivity normal to the film", "methods_and_checks": ["DFT, for one domain at 0 K, from structures that the learned potential PET-MAD proposed. Each functional has its own relaxations. Against measurements, the static permittivity of stress-free cells in r²SCAN+rVV10 had errors of −31 to +145% (8 values) in HfO2 and its alloys and −11 to +27% (6 values) in ZrO2 and its alloys."], "members": [{"member": "Sr", "r²SCAN+rVV10": 29.8, "r²SCAN": 31.3, "PBEsol": 30.8, "LDA": 28.2}, {"member": "Mg", "r²SCAN+rVV10": 29.1, "r²SCAN": 30.3, "PBEsol": 30.0, "LDA": 27.6}, {"member": "Ca", "r²SCAN+rVV10": 29.6, "r²SCAN": 31.0, "PBEsol": 30.5, "LDA": 27.9}, {"member": "Ba", "r²SCAN+rVV10": 29.9, "r²SCAN": 31.4, "PBEsol": 31.0, "LDA": 28.4}, {"member": "Be", "r²SCAN+rVV10": 34.5, "r²SCAN": 32.8, "PBEsol": 32.1, "LDA": 29.8}, {"member": "Zn", "r²SCAN+rVV10": 29.4, "r²SCAN": 30.7, "PBEsol": 30.3, "LDA": 27.8}], "agreement": {"margin": 0.3, "all methods": {"on_each_member's_sign": {"agree": 6, "disagree": 0}, "on_each_pair's_order": {"agree": 9, "disagree": 0, "too_close_to_tell": 6}}, "r²SCAN against r²SCAN+rVV10": {"on_each_member's_sign": {"agree": 6, "disagree": 0}, "on_each_pair's_order": {"agree": 10, "disagree": 0, "too_close_to_tell": 5}, "mean_difference": 0.867, "mean_absolute_difference_as_percent_of_the_mean_size": 4.7, "mean_absolute_difference_in_changes_between_members_as_percent_of_their_mean_size": 59.2}, "PBEsol against r²SCAN+rVV10": {"on_each_member's_sign": {"agree": 6, "disagree": 0}, "on_each_pair's_order": {"agree": 10, "disagree": 0, "too_close_to_tell": 5}, "mean_difference": 0.4, "mean_absolute_difference_as_percent_of_the_mean_size": 3.9, "mean_absolute_difference_in_changes_between_members_as_percent_of_their_mean_size": 62.0}, "LDA against r²SCAN+rVV10": {"on_each_member's_sign": {"agree": 6, "disagree": 0}, "on_each_pair's_order": {"agree": 9, "disagree": 0, "too_close_to_tell": 6}, "mean_difference": -2.1, "mean_absolute_difference_as_percent_of_the_mean_size": 6.9, "mean_absolute_difference_in_changes_between_members_as_percent_of_their_mean_size": 57.8}}}, {"quantity": "the polar phase's e33, in C/m²", "methods_and_checks": ["DFT, for one domain at 0 K, from structures that the learned potential PET-MAD proposed. Each functional has its own relaxations. Signs are for an axis along the polarisation, as counted from the fluorite structure. This quantity wasn't checked against measurements in HfO2 or ZrO2."], "members": [{"member": "Sr", "r²SCAN+rVV10": -2.18, "r²SCAN": -2.08, "PBEsol": -2.09, "LDA": -2.24}, {"member": "Mg", "r²SCAN+rVV10": -2.07, "r²SCAN": -1.95, "PBEsol": -2.0, "LDA": -2.16}, {"member": "Ca", "r²SCAN+rVV10": -2.09, "r²SCAN": -1.97, "PBEsol": -2.0, "LDA": -2.15}, {"member": "Ba", "r²SCAN+rVV10": -2.18, "r²SCAN": -2.13, "PBEsol": -2.11, "LDA": -2.26}, {"member": "Be", "r²SCAN+rVV10": -3.34, "r²SCAN": -2.44, "PBEsol": -2.51, "LDA": -2.74}, {"member": "Zn", "r²SCAN+rVV10": -2.05, "r²SCAN": -1.93, "PBEsol": -1.98, "LDA": -2.14}], "agreement": {"margin": 0.015, "all methods": {"on_each_member's_sign": {"agree": 6, "disagree": 0}, "on_each_pair's_order": {"agree": 12, "disagree": 0, "too_close_to_tell": 3}}, "r²SCAN against r²SCAN+rVV10": {"on_each_member's_sign": {"agree": 6, "disagree": 0}, "on_each_pair's_order": {"agree": 14, "disagree": 0, "too_close_to_tell": 1}, "mean_difference": 0.235, "mean_absolute_difference_as_percent_of_the_mean_size": 10.1, "mean_absolute_difference_in_changes_between_members_as_percent_of_their_mean_size": 62.7}, "PBEsol against r²SCAN+rVV10": {"on_each_member's_sign": {"agree": 6, "disagree": 0}, "on_each_pair's_order": {"agree": 13, "disagree": 0, "too_close_to_tell": 2}, "mean_difference": 0.203, "mean_absolute_difference_as_percent_of_the_mean_size": 8.8, "mean_absolute_difference_in_changes_between_members_as_percent_of_their_mean_size": 56.5}, "LDA against r²SCAN+rVV10": {"on_each_member's_sign": {"agree": 6, "disagree": 0}, "on_each_pair's_order": {"agree": 12, "disagree": 0, "too_close_to_tell": 3}, "mean_difference": 0.0367, "mean_absolute_difference_as_percent_of_the_mean_size": 7.0, "mean_absolute_difference_in_changes_between_members_as_percent_of_their_mean_size": 51.8}}}, {"quantity": "the polar phase's d33 with its plane clamped, in pm/V", "methods_and_checks": ["DFT, for one domain at 0 K, from structures that the learned potential PET-MAD proposed. Each functional has its own relaxations. Signs are for an axis along the polarisation, as counted from the fluorite structure. This quantity wasn't checked against measurements in HfO2 or ZrO2."], "members": [{"member": "Sr", "r²SCAN+rVV10": -6.65, "r²SCAN": -6.42, "PBEsol": -6.6, "LDA": -6.87}, {"member": "Mg", "r²SCAN+rVV10": -6.12, "r²SCAN": -5.78, "PBEsol": -6.15, "LDA": -6.46}, {"member": "Ca", "r²SCAN+rVV10": -6.21, "r²SCAN": -5.9, "PBEsol": -6.16, "LDA": -6.42}, {"member": "Ba", "r²SCAN+rVV10": -6.75, "r²SCAN": -6.62, "PBEsol": -6.76, "LDA": -7.07}, {"member": "Be", "note": "Its own record lists a doubt. The polar phase's softest strain has a modulus of 32 GPa in r²SCAN+rVV10, 32 GPa in r²SCAN, 42 GPa in PBEsol and 57 GPa in LDA, so the constants d that involve it are uncertain.", "r²SCAN+rVV10": -16.16, "r²SCAN": -9.65, "PBEsol": -9.1, "LDA": -9.34}, {"member": "Zn", "r²SCAN+rVV10": -6.03, "r²SCAN": -5.74, "PBEsol": -6.06, "LDA": -6.35}], "agreement": {"margin": 0.05, "all methods": {"on_each_member's_sign": {"agree": 6, "disagree": 0}, "on_each_pair's_order": {"agree": 13, "disagree": 0, "too_close_to_tell": 2}}, "r²SCAN against r²SCAN+rVV10": {"on_each_member's_sign": {"agree": 6, "disagree": 0}, "on_each_pair's_order": {"agree": 14, "disagree": 0, "too_close_to_tell": 1}, "mean_difference": 1.3, "mean_absolute_difference_as_percent_of_the_mean_size": 16.3, "mean_absolute_difference_in_changes_between_members_as_percent_of_their_mean_size": 60.9}, "PBEsol against r²SCAN+rVV10": {"on_each_member's_sign": {"agree": 6, "disagree": 0}, "on_each_pair's_order": {"agree": 14, "disagree": 0, "too_close_to_tell": 1}, "mean_difference": 1.18, "mean_absolute_difference_as_percent_of_the_mean_size": 15.1, "mean_absolute_difference_in_changes_between_members_as_percent_of_their_mean_size": 67.5}, "LDA against r²SCAN+rVV10": {"on_each_member's_sign": {"agree": 6, "disagree": 0}, "on_each_pair's_order": {"agree": 14, "disagree": 0, "too_close_to_tell": 1}, "mean_difference": 0.902, "mean_absolute_difference_as_percent_of_the_mean_size": 17.2, "mean_absolute_difference_in_changes_between_members_as_percent_of_their_mean_size": 68.4}}}, {"quantity": "the monoclinic phase's static permittivity normal to the film, with its long axis (when stress-free) in the film's plane and its twofold axis in the film's plane", "methods_and_checks": ["DFT, for one domain at 0 K, from structures that the learned potential PET-MAD proposed. Each functional has its own relaxations. Against measurements, the static permittivity of stress-free cells in r²SCAN+rVV10 had errors of −31 to +145% (8 values) in HfO2 and its alloys and −11 to +27% (6 values) in ZrO2 and its alloys."], "members": [{"member": "Sr", "r²SCAN+rVV10": 22.1, "r²SCAN": 22.6, "PBEsol": 23.1, "LDA": 21.8}, {"member": "Mg", "r²SCAN+rVV10": 21.3, "r²SCAN": 21.8, "PBEsol": 22.3, "LDA": 21.0}, {"member": "Ca", "r²SCAN+rVV10": 21.7, "r²SCAN": 22.2, "PBEsol": 22.8, "LDA": 21.4}, {"member": "Ba", "r²SCAN+rVV10": 22.2, "r²SCAN": 22.7, "PBEsol": 23.3, "LDA": 21.9}, {"member": "Be", "r²SCAN+rVV10": 21.4, "r²SCAN": 21.9, "PBEsol": 22.4, "LDA": 21.2}, {"member": "Zn", "r²SCAN+rVV10": 21.8, "r²SCAN": 22.2, "PBEsol": 22.9, "LDA": 21.6}], "agreement": {"margin": 0.2, "all methods": {"on_each_member's_sign": {"agree": 6, "disagree": 0}, "on_each_pair's_order": {"agree": 10, "disagree": 0, "too_close_to_tell": 5}}, "r²SCAN against r²SCAN+rVV10": {"on_each_member's_sign": {"agree": 6, "disagree": 0}, "on_each_pair's_order": {"agree": 12, "disagree": 0, "too_close_to_tell": 3}, "mean_difference": 0.483, "mean_absolute_difference_as_percent_of_the_mean_size": 2.2, "mean_absolute_difference_in_changes_between_members_as_percent_of_their_mean_size": 7.5}, "PBEsol against r²SCAN+rVV10": {"on_each_member's_sign": {"agree": 6, "disagree": 0}, "on_each_pair's_order": {"agree": 11, "disagree": 0, "too_close_to_tell": 4}, "mean_difference": 1.05, "mean_absolute_difference_as_percent_of_the_mean_size": 4.8, "mean_absolute_difference_in_changes_between_members_as_percent_of_their_mean_size": 13.4}, "LDA against r²SCAN+rVV10": {"on_each_member's_sign": {"agree": 6, "disagree": 0}, "on_each_pair's_order": {"agree": 10, "disagree": 0, "too_close_to_tell": 5}, "mean_difference": -0.267, "mean_absolute_difference_as_percent_of_the_mean_size": 1.2, "mean_absolute_difference_in_changes_between_members_as_percent_of_their_mean_size": 11.9}}}]}